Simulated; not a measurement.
{"formula": "Sr2ZnPtO6", "space_group": "I4/m", "property": "Bader charges", "method": {"name": "r²SCAN, with Bader's analysis of the density", "program": "our DFT code", "known_error": "In our tests on over 100 crystals, our DFT code's and VASP's mean charges of an element differed by 0.01 e in the median, and by about 0.3 e at most, in perchlorates, where our DFT code's match a calculation with all the electrons."}, "notes": ["A Bader charge is not an oxidation state: in a salt it's usually smaller, and in an alloy it also counts how the atoms share the space.", "Our own script averages the atoms' charges, and gives any maximum of the density on a bond between two like atoms of a non-metal or metalloid to those atoms.", "Electrons between the atoms, as in an electride, count as an atom's unless the density has a maximum there.", "The values leave out spin–orbit coupling.", "The remaining notes are on the crystal's structure and ground state.", "Without a U, r²SCAN can turn an insulating oxide or halide with moments into a metal.", "The magnetic orders were compared without spin–orbit coupling, which is strong on Pt, and can change which is lowest.", "r²SCAN can give a metal moments that are too large, or that the real one lacks, and can choose the wrong order."], "caution": "The crystal's structure or ground state is in some doubt; see the notes after the results.", "values": {"mean_charges_e": {"Sr": 1.64, "Zn": 1.45, "Pt": 1.92, "O": -1.11}, "mean_basin_volumes_Å3": {"Sr": 15.8, "Zn": 8.0, "Pt": 10.9, "O": 12.2}}, "structure": {"cell": {"a": 5.529, "c": 8.111}, "sites": [["Sr", "4d", 0, 0.5, 0.25], ["Zn", "2a", 0, 0, 0], ["Pt", "2b", 0, 0, 0.5], ["O", "4e", 0, 0, 0.2579], ["O", "8h", 0.2083, 0.3026, 0]], "relaxed_in": "r²SCAN", "starting_structure": "a calculated one from the Open Quantum Materials Database"}, "ground_state": {"method": "r²SCAN", "program": "our DFT code", "energy_above_hull_meV_per_atom": 34, "magnetic_order": "ferromagnetic"}, "notes_on_the_results": {"notes": ["The remaining notes are on the crystal's structure and ground state.", "By the formula's charges, its Pt has four 5d electrons, and in an octahedron spin–orbit coupling usually leaves such an ion with no moment (J = 0). So the real crystal may well have no moments on Pt, and no order of them. In our tests K₂OsBr₆ and Ba₂YIrO₆ kept their moments even with the coupling, though both are really non-magnetic (Warzanowski et al., doi:10.1103/PhysRevB.108.125120, 2023; and Hammerath et al., arXiv:1707.06027, 2017)."]}, "run_times": {"this_property": ["Our DFT code, r²SCAN single point with Bader charges (10 atoms, 1,024 k-points, spin-polarised): 24 s on 16 vCPUs (AMD EPYC)."]}}